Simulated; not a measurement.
{"property": "capture of carriers at a defect's level", "host": "α-Al₂O₃", "formula": "Al2O3", "space_group": "R-3c", "defect": "Ca on a site of Al next to an interstitial Cu", "symbol": "Ca_Al–Cu_i", "level": "(0/-1)", "method": "Every value is calculated by DFT, and not measured, in our plane-wave PAW DFT code. Each is under its method's name: the screened hybrid HSE06; DD-r²SCAN, which is r²SCAN with a share of 1/ε∞ = 0.322 of unscreened exact exchange; the middle-range hybrid HISS; or plain r²SCAN, whose gap is too narrow. The cell has 190 sites, on r²SCAN's lattice, with one mean-value k-point and smooth cutoffs centred on 510 eV (HSE06 and HISS) and 540 eV (DD-r²SCAN and r²SCAN). Each charge's start came from a search of many sites, shapes and spins in r²SCAN and HSE06, on an earlier build. HSE06 relaxed those starts. To find two states that a downhill path joins, one charge's structure is then given the other charge and relaxed. Each method relaxed both states at those spins, and followed each along the line through the minima, with closed shells kept unpolarised. Lower electronic states were searched for at both minima's structures, and not at the other points. The points take a looser SCF tolerance than the default, which moved a test's energy by under 0.2 meV. Where the carrier leaves its orbital on the defect, the difference of the two curves is extended as a straight line. Levels have Kumagai and Oba's correction (Phys. Rev. B 89, 195205), and count from that method's own band edges. The ions beyond the cell are added, as a second vibration that a point charge displaces, to the relaxation energies, Huang–Rhys factors, light, barriers and cross-sections. Cross-sections follow Alkauskas, Yan and Van de Walle (Phys. Rev. B 90, 075202), on each method's anharmonic curves. All take HSE06's electron–phonon coupling with the bands within 26 meV of the edge, uncorrected for the cell's charge, and a point charge's Sommerfeld factor at HSE06's harmonic mean mass. That analysis is by our own code. There is no spin–orbit coupling, dispersion term, vibrational entropy or narrowing of the gap by vibrations.", "lab_check": {"result": "This kind missed most of the marks that were set before it was compared with measurements. Only its levels passed. The figures are HSE06's, mostly for Si, Ge and GaN, and no gate oxide or silicon nitride was checked.", "levels": "Passed in HSE06 and DD-r²SCAN, and missed in the other two. 55 of 57 were found, and missed by 0.13 eV on average (10% of the gap), and by up to 0.67. DD-r²SCAN's missed by 0.13, HISS's by 0.18 and r²SCAN's by 0.28. Differences within a host missed by 0.14 eV, which is 90% of their mean size, though those over 0.2 eV had the right sign in 93% of pairs. The only three in oxides (Ga₂O₃ and ZnO) were all about 0.4 eV too shallow (34 to 71% of their depth). HSE06's gaps of GaN and AlN are 8% too narrow, and the other hybrids' 5 to 16% too wide. Oxides' gaps may be further off.", "relaxation_energies": "Missed. 20 were too large by 0.17 eV on average (53% of the measured mean), as an offset and not a factor, and the other hybrids' were larger still. In GaN about 0.07 eV of that comes from how the measured ones are defined. Changes within a host were good to 28%, and those over 0.1 eV had the right sign in 96% of pairs. Ten phonon energies were 37% too low, largely as they leave out the ions beyond the cell.", "light": "Missed. All 16 energies were too low, by 0.45 eV on average (17%; DD-r²SCAN's missed by 12% and HISS's by 11%) and by up to 1.3 in ZnO, though changes over 0.2 eV within a host all had the right sign. Ten widths in GaN were within 11% on average, but their order was unreliable.", "cross_sections": "Missed badly. 30 of 44 got a value. The 16 that release under three times their relaxation energy were off by a median factor of 10, and by up to 10⁵. The other 14 were off by a median factor of about 6,000, and by up to 10¹⁰ or more, nearly all too low, as were all 7 at attractive centres.", "barriers": "Missed. The cross-sections' own had a value for only 11, which missed by 0.02 eV on average, or as much as their size. Of the 16 classical barriers on the curves, 8 were under 0.1 eV, and the rest were 0.12 to 2.3 eV. So a high barrier or a small cross-section here doesn't show that the real capture is slow."}, "known_error": "A random sample, of 69 levels of 25 defects, was repeated in HSE06 in a cell about twice as large, at one k-point. In gaps over 2 eV the levels moved by 0.3% of the gap on average, the relaxation energies by 1.5% of their mean and the barriers by 5% of theirs. In narrower gaps those were 1.3%, 7% and 27%, the last mostly in a few cases. Cross-sections typically moved under twofold, but at worst by over 10⁵ (in Ge). By the later, fuller set of those repeats, about one in nine distances between the minima, and one in seven Huang–Rhys factors, moved by 10% or more. Searching 26 crossings in all coordinates changed their barriers by about 20% of their mean, and lowered 5 by over 0.1 eV. In a small cell, VASP's HSE06 repeated 172 sums of the two relaxation energies to 0.3% of their mean in the wider gaps, and to 0.5% in the narrower. In one more it ended in another electronic state, and was 55% higher. A barrier that rests on an extended curve is rough. Searching 61 defects again, with three times the random moves, found a lower state at 7 of their 183 stable charges (4%).", "definitions": "Q is the mass-weighted distance along the straight line from the higher charge's minimum (x = 0) to the lower's (x = 1). A charge's relaxation energy is its energy at the other's structure above its own minimum. Its phonon energy is from the cell's curvature along Q about that minimum, and its Huang–Rhys factor counts the phonons in its relaxation. A barrier on the curves is the least classical energy at which the two states meet, with the carrier at its band's edge. Tunnelling or a crossing off the line can make a real activation energy far lower, and a repulsive centre's field adds to it. Marcus's is (released − λ)²/4λ, for the mean relaxation energy λ, where the two are within twofold. A capture is inverted if it releases more than the final charge's relaxation energy. Light's energies are vertical ones, between the level and that band's edge. They're given where they lie in the gap and both charges keep the carrier on the defect, and don't show that it glows. A width is at half height, for a Gaussian. It takes one vibration along the line for all those in the cell, and so is narrower than they would give wherever soft and stiff ones both take part. A cross-section is for direct capture by many phonons alone, into one final structure, and is the coefficient over √(3kT/m), with the density-of-states mass. It leaves out capture through excited or hydrogen-like states, other vibrations, Auger capture and light, so a real one can be far larger. The carrier is taken to be in its band, though many oxides trap holes by themselves. A host's atom between the sites, with an empty site beside it, has sometimes just swung aside by about 1 Å, with its bonds whole. A small v is a vacancy.", "notes_with_values_in_HSE06_unless_they_name_another_method": ["Some of these results are doubtful; see the notes after them."], "band_gap_eV": {"HSE06": 8.11, "DD-r²SCAN": 10.15, "HISS": 9.45, "r²SCAN": 7.15}, "level_above_valence_band_eV": {"HSE06": 7.83, "DD-r²SCAN": 8.95, "HISS": 8.6, "r²SCAN": 6.98}, "distance_between_the_minima_u½Å": {"HSE06": 3.16, "DD-r²SCAN": 3.46, "HISS": 3.43, "r²SCAN": 3.07}, "longest_move_of_an_atom_Å": {"HSE06": 0.24, "DD-r²SCAN": 0.25, "HISS": 0.25, "r²SCAN": 0.23}, "part_of_each_relaxation_energy_from_ions_beyond_the_cell_eV": 0.39, "states": [{"charge": 0, "net_spin_μB": 0, "structure_in_HSE06": "One Cu lies between the sites, with 6 O at 2.01 to 2.12 Å and 2 Al at 2.18 to 2.28 Å. One Ca lies 0.48 Å from a 6-fold site of Al, with 6 O at 2.05 to 2.39 Å. Those two atoms are 4.91 Å apart.", "relaxation_energy_eV": {"HSE06": 1.71, "DD-r²SCAN": 1.84, "HISS": 1.87, "r²SCAN": 1.61}, "phonon_energy_meV": {"HSE06": 34, "DD-r²SCAN": 33, "HISS": 33, "r²SCAN": 33}, "Huang_Rhys_factor": {"HSE06": 42.0, "DD-r²SCAN": 48.0, "HISS": 48.0, "r²SCAN": 41.0}}, {"charge": -1, "net_spin_μB": 1, "structure_in_HSE06": "One Cu lies between the sites, with 6 O at 2.10 to 2.24 Å and 2 Al at 2.15 to 2.42 Å. One Ca lies 0.64 Å from a 6-fold site of Al, with 9 O at 2.04 to 2.80 Å. Those two atoms are 4.85 Å apart. Of the host's other atoms, these have drawn apart: Al–O from 1.86 to 2.46 Å, Al–O from 1.86 to 2.46 Å and Al–O from 1.86 to 2.46 Å.", "relaxation_is_a_rough_one_from_an_extended_curve_in": "HSE06, DD-r²SCAN, HISS and r²SCAN", "relaxation_energy_eV": {"HSE06": 1.6, "DD-r²SCAN": 2.11, "HISS": 2.15, "r²SCAN": 1.63}, "phonon_energy_meV": {"HSE06": 37, "DD-r²SCAN": 37, "HISS": 38, "r²SCAN": 35}, "Huang_Rhys_factor": {"HSE06": 37.0, "DD-r²SCAN": 49.0, "HISS": 50.0, "r²SCAN": 39.0}}], "electron_capture": {"reaction": "Ca_Al–Cu_i(0) + e⁻ → Ca_Al–Cu_i(-1)", "centre": "neutral", "energy_released_eV": {"HSE06": 0.28, "DD-r²SCAN": 1.2, "HISS": 0.84, "r²SCAN": 0.17}, "barrier_rests_on_an_extended_curve_in": "HSE06, DD-r²SCAN, HISS and r²SCAN", "Marcus's_barrier_eV": {"HSE06": 0.29, "DD-r²SCAN": 0.08, "HISS": 0.17, "r²SCAN": 0.32}, "absorbed_light_that_frees_the_carrier_eV": {"HSE06": 1.99, "DD-r²SCAN": 3.04, "HISS": 2.71, "r²SCAN": 1.78}, "direct_multiphonon_cross_section_at_300_K_cm²": {"HSE06": 8.4e-18, "DD-r²SCAN": 1.4e-14, "HISS": 3.9e-16, "r²SCAN": 2e-18}, "its_range_among_the_hybrids_in_decades": 3.2, "in_HSE06": {"coupling_eV_per_u½Å": 0.2, "coupling_taken_at": "Ca_Al–Cu_i(-1)", "Sommerfeld_factor_at_300_K": 1.0, "coefficient_at_300_K_cm³_per_s": 1.6e-10, "cross_section_cm²": {"150 K": 3.9e-20, "450 K": 9.9e-17}, "its_activation_energy_near_300_K_eV": 0.18}}, "hole_capture": {"reaction": "Ca_Al–Cu_i(-1) + h⁺ → Ca_Al–Cu_i(0)", "centre": "attractive", "energy_released_eV": {"HSE06": 7.83, "DD-r²SCAN": 8.95, "HISS": 8.6, "r²SCAN": 6.98}, "barrier_on_the_curves_eV": {"HSE06": "over 2.5", "DD-r²SCAN": "over 2.5", "HISS": "over 2.5", "r²SCAN": "over 2.5"}, "Marcus's_barrier_eV": {"HSE06": "over 2.5", "DD-r²SCAN": "over 2.5", "HISS": "over 2.5", "r²SCAN": "over 2.5"}, "emitted_light_eV": {"HSE06": 6.12, "DD-r²SCAN": 7.11, "HISS": 6.74, "r²SCAN": 5.37}, "its_width_at_0_K_eV": {"HSE06": 0.68, "DD-r²SCAN": 0.68, "HISS": 0.69, "r²SCAN": 0.67}, "doubts_on_the_cross_section": "In HSE06 the capture releases over three times its relaxation energy, where one vibration gives far too little, and other routes usually take over. An attractive centre often captures much faster through its hydrogen-like states.", "direct_multiphonon_cross_section_at_300_K_cm²": {"HSE06": "under 1e-24", "DD-r²SCAN": "under 1e-24", "HISS": "under 1e-24", "r²SCAN": "under 1e-24"}, "in_HSE06": {"coupling_eV_per_u½Å": 0.036, "coupling_taken_at": "Ca_Al–Cu_i(-1)", "Sommerfeld_factor_at_300_K": 15.0}}, "agreement_between_methods": {"the_level_lies": {"in the gap's upper half": "HSE06, DD-r²SCAN, HISS and r²SCAN"}, "the_lower_barrier_on_the_curves_is": {"the electron's": "HSE06, DD-r²SCAN, HISS and r²SCAN"}, "the_electron's_capture_is": {"not inverted": "HSE06, DD-r²SCAN, HISS and r²SCAN"}, "the_hole's_capture_is": {"inverted": "HSE06, DD-r²SCAN, HISS and r²SCAN"}, "range_of_λ_among_the_hybrids_as_percent_of_its_mean": 19}, "atoms_in_HSE06": {"orbital_that_takes_the_carrier": "By Löwdin's projections at x = 0.5 and one k-point, which can make like atoms differ, it has 29% on Al1 (mostly s), 12% on Cu1 (mostly s), 7% on O1 (mostly p), 7% on O2 (mostly p) and 7% on O3 (mostly p), and 9% on the half of the atoms that is furthest from the defect.", "bonds_and_near_distances_that_change_most_Å_from_0_to_-1": ["Al1–O3 2.122 → 2.461", "Al1–O2 2.122 → 2.460", "Al1–O1 2.122 → 2.460", "O11–Ca1 2.943 → 2.798", "O12–Ca1 2.943 → 2.798", "O13–Ca1 2.943 → 2.798"], "columns": "atom | place at x = 0, in Å from the defect's middle | move to x = 1, in Å | moments at x = 0 and 1, in μB | Bader charges likewise", "nearest_atoms": ["Cu1 | 0.00 0.00 2.46 | 0.00 0.00 -0.22 | 0.00 0.23 | 0.55 0.14", "Ca1 | 0.00 0.00 -2.46 | 0.00 0.00 -0.16 | 0.00 0.00 | 1.53 1.52", "O1 | -0.96 -1.47 1.47 | -0.14 -0.18 0.08 | 0.00 0.10 | -1.66 -1.68", "O2 | -0.79 1.56 1.47 | -0.08 0.21 0.08 | 0.00 0.10 | -1.66 -1.68", "O3 | 1.75 -0.10 1.47 | 0.23 -0.03 0.08 | 0.00 0.10 | -1.66 -1.68", "O4 | -1.11 1.68 -2.86 | -0.01 0.01 0.00 | 0.00 0.00 | -1.67 -1.67", "O5 | -0.90 -1.80 -2.86 | -0.01 -0.01 0.00 | 0.00 0.00 | -1.67 -1.67", "O6 | 2.01 0.12 -2.86 | 0.02 0.00 0.00 | 0.00 0.00 | -1.67 -1.67", "O7 | -1.68 0.08 3.75 | 0.02 0.01 -0.02 | 0.00 0.00 | -1.69 -1.71", "O8 | 0.77 -1.49 3.75 | -0.02 0.01 -0.02 | 0.00 0.00 | -1.69 -1.71", "O9 | 0.91 1.41 3.74 | 0.00 -0.02 -0.02 | 0.00 0.00 | -1.69 -1.71", "Al1 | 0.00 0.00 0.27 | 0.00 0.00 -0.19 | 0.00 0.24 | 2.56 2.33", "Al2 | 0.00 0.00 4.73 | 0.00 0.00 -0.08 | 0.00 0.00 | 2.58 2.58", "O10 | -1.55 0.01 -0.64 | -0.03 -0.03 -0.08 | 0.00 0.02 | -1.70 -1.72", "O11 | 0.91 -1.36 -4.90 | -0.01 0.01 0.01 | 0.00 0.00 | -1.72 -1.72", "O12 | 0.72 1.47 -4.90 | 0.00 -0.01 0.01 | 0.00 0.00 | -1.72 -1.72", "O13 | -1.63 -0.11 -4.90 | 0.01 0.00 0.01 | 0.00 0.00 | -1.72 -1.72"]}, "curves_in_HSE06": {"columns": "x | Q in u½Å | the cell's energy in eV above its own minimum, of Ca_Al–Cu_i(0) | of Ca_Al–Cu_i(-1). Brackets mark a point that the curve leaves out, as one charge's electrons are changing their state there or before it, and a dash one that wasn't obtained.", "points": ["-1.16 | -3.67 | 2.663 | (3.346)", "-0.91 | -2.87 | 1.453 | (2.150)", "-0.64 | -2.01 | 0.638 | (1.343)", "-0.33 | -1.03 | 0.154 | (0.854)", "0.00 | 0.00 | 0.000 | (0.649)", "0.25 | 0.79 | 0.083 | (0.561)", "0.50 | 1.58 | 0.327 | 0.341", "0.75 | 2.37 | 0.735 | 0.097", "1.00 | 3.16 | 1.314 | 0.000", "1.31 | 4.13 | 2.271 | 0.160", "1.59 | 5.04 | 3.408 | 0.605", "1.90 | 6.00 | 4.884 | 1.400", "2.22 | 7.02 | 6.733 | 2.597"]}, "host_crystal": {"primitive_cell_Å": ["-4.7596 0.0000 0.0000", "2.3798 -4.1219 0.0000", "-2.3798 1.3740 4.3321"], "supercell_matrix": [[-2, -3, -1], [0, 2, -1], [3, 0, -1]], "nearest_image_Å": 12.7, "means_over_directions_in_r²SCAN": {"optical_permittivity": 3.1, "static_permittivity": 10.1, "mean_longitudinal_optical_phonon_meV": 108}, "masses_of_one_band_and_valley_in_HSE06": {"electron": {"density_of_states": 0.38, "harmonic_mean": 0.38}, "hole": {"density_of_states": 2.1, "harmonic_mean": 0.9}}}, "notes_on_the_results": {"notes_with_values_in_HSE06_unless_they_name_another_method": ["In Ca_Al–Cu_i(0) the parts have moved apart.", "In Ca_Al–Cu_i(-1) the parts have moved apart."]}, "run_times": ["HSE06 relaxation and search for lower electronic states in our DFT code, 3 runs (191 atoms): 20 to 26 s each on one H100.", "HSE06 in our DFT code: both charges' relaxations, the points of both curves, and the searches for lower electronic states (191 atoms): 170 s on one H100.", "HSE06 relaxation of the perfect supercell, and band edges in the primitive cell, in our DFT code (190 atoms): 22 s on one H200.", "HSE06 electron–phonon couplings with the band edges in our DFT code (191 atoms): 75 s on one H100.", "DD-r²SCAN in our DFT code: both charges' relaxations, the points of both curves, and the searches for lower electronic states (191 atoms): 200 s on one H100.", "DD-r²SCAN relaxation of the perfect supercell, and band edges in the primitive cell, in our DFT code (190 atoms): 14 s on one H200.", "HISS in our DFT code: both charges' relaxations, the points of both curves, and the searches for lower electronic states (191 atoms): 218 s on one H100.", "HISS relaxation of the perfect supercell, and band edges in the primitive cell, in our DFT code (190 atoms): 28 s on one H200.", "r²SCAN in our DFT code: both charges' relaxations, the points of both curves, and the searches for lower electronic states (191 atoms): 685 s on 32 vCPUs (Intel Xeon 6975P-C).", "r²SCAN relaxation of the perfect supercell, and band edges in the primitive cell, in our DFT code (190 atoms): 12 s on 32 vCPUs (AMD EPYC)."]}